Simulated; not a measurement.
{"formula": "Ra4PbF10", "space_group": "R-3m", "property": "refractive index and optical absorption", "method": {"name": "r²SCAN with spin–orbit coupling, by independent particles, with the shift that would give HSE06's gap without the coupling, and without excitons, local fields or phonons", "program": "dft", "known_error": "In our tests it missed 15 measured gaps of compounds of Tl, Pb or Bi by 0.4 eV on average, mostly too low, and eight refractive indices were 4% too high."}, "notes": ["Each transition is smeared by 0.1 eV, which limits how well an onset is placed.", "In our tests on five halides of Tl or Pb, HSE06's gap with the coupling was 0.4 to 1.0 eV narrower than the measured one.", "The remaining notes are on the crystal's structure and ground state.", "Nearly all the compounds of Ra from which the hull is built are copies of like elements' compounds, so a missing competing phase is likelier than usual.", "Without spin–orbit coupling, the gap in r²SCAN of a halide of Tl or Pb is typically about 10% too narrow.", "With spin–orbit coupling a gap in r²SCAN is usually too narrow, so it needn't be nearer the real one than the gap without."], "structure": {"cell": {"a": 4.465, "c": 54.28}, "sites": [["Ra", "6c", 0, 0, 0.201], ["Ra", "6c", 0, 0, 0.3968], ["Pb", "3a", 0, 0, 0], ["F", "6c", 0, 0, 0.0461], ["F", "6c", 0, 0, 0.1499], ["F", "6c", 0, 0, 0.2523], ["F", "6c", 0, 0, 0.3463], ["F", "6c", 0, 0, 0.4481]], "relaxed_in": "r²SCAN", "starting_structure": "a guess, made by putting other elements into another crystal's structure, with its cell estimated from like compounds, by learned potentials and a fit to DFT's volumes"}, "values": {"refractive_index_at_long_wavelengths": 1.59, "electronic_permittivity": 2.54, "refractive_index_at_589_nm": 1.61, "birefringence_at_long_wavelengths": 0.002, "birefringence_at_589_nm": 0.003, "abbe_number": 55, "onset_of_direct_absorption_at_1_per_μm_eV": 5.91, "onset_above_band_gap_eV": 0.03, "onset_of_direct_absorption_at_10_per_μm_eV": 5.94, "direct_absorption_at_589_nm_per_μm": 0, "efficiency_of_an_ideal_solar_cell_0.5_μm_thick_by_direct_absorption_percent": 0.0}, "ground_state": {"method": "r²SCAN", "program": "dft", "energy_above_hull_meV_per_atom": 11, "magnetic_order": "none"}, "notes_on_the_results": {"notes": ["Every transition is moved up by 0.92 eV, which without the coupling would make the least direct gap 6.40 eV, as in HSE06. The coupling narrows r²SCAN's least direct gap by 0.49 eV, to 4.99 eV, which the shift makes 5.91 eV. It narrows r²SCAN's band gap by 0.28 eV, and the same change turns the 6.16 eV in HSE06 into 5.88 eV.", "All polarisations reach 1 per μm together, at 5.91 eV.", "Up to 13 eV, the mean ε₂, smoothed by 0.1 eV, has 5 peaks, of which the lowest in energy and the most prominent are 1.4 at 6.2 eV, 1.6 at 7.6 eV, 1.5 at 9.3 eV and 2.9 at 11.9 eV.", "Without the coupling, by the same functional and shift, absorption would reach 1 per μm at 6.40 eV, which is 0.24 eV above its band gap of 6.16 eV; the spread between polarisations would be 0.51 eV; the index at 589 nm would be 1.60; the Abbe number would be 61.7; a film's efficiency would be 0.0%."]}, "run_times": {"this_property": ["r²SCAN single point (15 atoms, 169 k-points): 42 s on 4 vCPUs (Intel Xeon).", "HSE06 single point with band energies (15 atoms, 25 k-points, bands at 4 k-points): 26 s on 32 vCPUs (Intel Xeon).", "r²SCAN+SOC single point with band energies (15 atoms, 25 k-points, with a search for the band edges over many further k-points): 5.7 min on 16 vCPUs (Intel Xeon).", "r²SCAN+SOC single point with independent-particle optics (15 atoms, 49 k-points, 3,136-point k-mesh for the optics, 160 empty bands): 47 min on 32 vCPUs (Intel Xeon).", "r²SCAN single point with independent-particle optics (15 atoms, 49 k-points, 3,136-point k-mesh for the optics, 80 empty bands): 3.5 min on 16 vCPUs (Intel Xeon).", "r²SCAN single point with independent-particle optics (15 atoms, 64 k-points, 80 empty bands, k·p interpolation between the k-points): 9.6 min on 4 vCPUs (Intel Xeon).", "Together these used 29 vCPU-hours."]}}